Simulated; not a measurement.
{"formula": "Zr2CrB6", "space_group": "P6/mmm", "property": "plasma frequency and Fermi velocity", "method": {"name": "r²SCAN", "program": "The DFT code and BoltzTraP2 26.3.1", "known_error": "In our tests on 28 metals, its plasma frequencies missed the measured ones by 13% in the median and were mostly too high, most of all in the magnets Fe and FeSn, at 1.7 and 2.6 times the measured."}, "notes": ["BoltzTraP2 interpolated the bands from 462 irreducible k-points. The sums over the Fermi surface are at 300 K, without spin–orbit coupling. The plasma frequency is Drude's, unscreened. All electrons are taken to have one mean free path λ, which isn't calculated. Correlations that make electrons heavier are left out.", "These are the figures of the magnetic order that is given, and can change much with that order.", "The remaining notes are on the crystal's structure and ground state.", "r²SCAN puts the magnetic metals Cr, Fe and Co too low in energy beside many of their compounds, so one that has been made can seem unstable, most of all where that element is among its competing phases.", "r²SCAN can give a metal moments that are too large, or that the real one lacks, and can choose the wrong order."], "structure": {"cell": {"a": 5.383, "c": 3.444}, "sites": [["Zr", "2c", "1/3", "2/3", 0], ["Cr", "1a", 0, 0, 0], ["B", "6k", 0.3276, 0, 0.5]], "relaxed_in": "r²SCAN", "starting_structure": "a guess, made by putting other elements into a known structure and scaling its cell"}, "values": {"plasma_frequency_eV": 3.19, "rms_fermi_velocity_1e5_m_per_s": 5.12, "resistivity_times_mean_free_path_1e-16_ohm_m2": 26.5, "lowest_plasma_frequency_eV": 3.16, "highest_plasma_frequency_eV": 3.26, "resistivity_times_mean_free_path_along_best_axis_1e-16_ohm_m2": 24.3, "resistivity_times_mean_free_path_along_worst_axis_1e-16_ohm_m2": 27.8, "spin_polarisation_of_current_percent": -5}, "ground_state": {"method": "r²SCAN", "program": "dft", "energy_above_hull_meV_per_atom": 81, "magnetic_order": "ferromagnetic"}, "notes_on_the_results": {"notes": ["The plasma frequency is 3.16 eV in the ab plane and 3.26 along c, with a root mean square of 3.19.", "The resistivity times λ is 27.8 × 10⁻¹⁶ Ω m² in the ab plane and 24.3 along c, with a harmonic mean of 26.5.", "The mean plasma frequency is 2.20 eV for the majority spin and 2.32 eV for the minority spin, which add in squares. In these sums the two spins have 0.11 and 0.03 states per eV and atom, with root-mean-square velocities of 4.05 and 7.51 × 10⁵ m/s. With one relaxation time, the current's spin polarisation is 5%, in favour of the minority spin."]}, "run_times": {"this_property": ["r²SCAN single point with band energies, 5 runs (9 atoms, 1,134 k-points, spin-polarised): from 7 s (bands at 96 k-points) to 11 s (bands at 462 k-points) on 16 vCPUs (AMD EPYC), summing to 45 s.", "BoltzTraP2, band interpolation and Boltzmann transport, 3 runs (9 atoms, 8 bands): from 12 s (96 irreducible k-points) to 14 s (462 irreducible k-points) on 4 vCPUs, summing to 40 s.", "Together these used 15 vCPU-minutes."]}}